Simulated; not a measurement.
{"formula": "Mn2PtSe6", "space_group": "C2/m", "property": "electronic permittivity and Born charges", "method": {"name": "HSE06 perturbation theory, with the ions held, on the structure from r²SCAN+rVV10, in its magnetic order", "program": "dft", "known_error": "In our tests of HSE06 on 15 magnetic insulators, beside four in which it gave no value or didn't finish, the electronic permittivity was typically 6% from the measured one, and no crystal's mean error was much over 10%, except in two compounds of Eu, whose values were 20 and 51% too high, but no tested crystal was made of layers or chains."}, "notes": ["The indices and the reflectance, at normal incidence, hold well below the gap and above the vibrations, and the polarisability is by Clausius and Mossotti's relation. A single permittivity is a mean over directions, and the single index and the reflectance follow from the mean electronic permittivity. The principal indices are listed lowest first, and the birefringence is their spread.", "Tensors have x along a and y in the plane of a and b, and a Born tensor is that of the atom at its site's listed position, with a row for each direction of the field. An element's sites are numbered in the structure's order.", "The structure's stability wasn't tested in HSE06.", "The remaining notes are on the crystal's structure and ground state.", "The ground state's band edges weren't searched for again with spin–orbit coupling, so its gap with that may be too wide. The ground state's two gaps alone don't show whether spin–orbit coupling has inverted the bands.", "r²SCAN+rVV10 can choose the wrong magnetic order, or give one to a crystal that really has none."], "caution": "Some of these results are doubtful; see the notes after them.", "structure": {"cell": {"a": 15.77, "b": 3.601, "c": 7.211, "beta": 104.14}, "sites": [["Mn", "4i", 0.3316, 0, 0.6649], ["Pt", "2a", 0, 0, 0], ["Se", "4i", 0.1641, 0, 0.0948], ["Se", "4i", 0.1696, 0, 0.5735], ["Se", "4i", 0.4939, 0, 0.7567]], "relaxed_in": "r²SCAN+rVV10", "starting_structure": "a calculated one from the Alexandria database"}, "values": {"electronic_permittivity": 17.9, "refractive_index": 4.23, "principal_refractive_indices": [2.964, 4.623, 4.84], "birefringence": 1.876, "reflectance_below_the_gap": 0.381, "electronic_polarisability_Å3_per_formula_unit": 40.2, "electronic_permittivity_tensor": [[14.8, 0, 6.3], [0, 23.4, 0], [6.3, 0, 15.4]], "born_charges_e": [{"site": "Mn", "mean": 2.51, "tensor": [[1.52, 0, 1.83], [0, 3.96, 0], [1.7, 0, 2.06]]}, {"site": "Pt", "mean": 1.46, "tensor": [[0.67, 0, 1.33], [0, 2.13, 0], [1.23, 0, 1.58]]}, {"site": "Se1", "mean": -1.07, "tensor": [[-0.56, 0, -0.74], [0, -1.87, 0], [-0.86, 0, -0.78]]}, {"site": "Se2", "mean": -1.29, "tensor": [[-0.81, 0, -0.87], [0, -2.04, 0], [-0.81, 0, -1.02]]}, {"site": "Se3", "mean": -0.88, "tensor": [[-0.48, 0, -0.88], [0, -1.1, 0], [-0.64, 0, -1.05]]}]}, "ground_state": {"method": "r²SCAN+rVV10", "program": "dft", "energy_above_hull_meV_per_atom": 21, "magnetic_order": "antiferromagnetic"}, "notes_on_the_results": {"notes": ["Those differ slightly, which adds to the error of any difference between the runs, and can by itself fail a check.", "The field's first k-mesh was too coarse, so HSE06's response is from a finer one.", "Light that passes straight through the layers has indices of 4.617 and 4.840, which differ by 0.223.", "Where the gap without exact exchange is narrow or closed, as it is here, HSE06's electronic permittivity can be far off.", "Spin–orbit coupling more than halves the gap in r²SCAN+rVV10, so these values, which leave it out, may be far off.", "The remaining notes are on the crystal's structure and ground state.", "Calculated moments can open a gap as narrow as this crystal's in one that is really a metal, as r²SCAN's do in TaSe₂, though a real gap may also be wider."]}, "run_times": {"this_property": ["HSE06 single point (18 atoms, 24 k-points, spin-polarised): 92 s on 16 vCPUs (AMD EPYC).", "HSE06 DFPT permittivity and Born charges with their ground state (18 atoms, 24 k-points, spin-polarised): 1.7 h on 32 vCPUs (Intel Xeon).", "PBEsol+U single point, 12 runs (18 atoms, spin-polarised): from 15 s (15 k-points, light settings) to 58 s (40 k-points) on 4 vCPUs (AMD EPYC), summing to 6.2 min.", "PBEsol+U single point (18 atoms, 300 k-points, spin-polarised): 57 s on 16 vCPUs (AMD EPYC).", "PBEsol+U search for the lowest filling of the orbitals, 2 runs (18 atoms, 12 k-points, spin-polarised, light settings): 15 s each on 4 vCPUs (AMD EPYC).", "PBEsol+U single point with band energies (18 atoms, 300 k-points, bands at 168 k-points, spin-polarised): 2.0 min on 16 vCPUs (AMD EPYC).", "HSE06 DFPT permittivity and Born charges with their ground state (18 atoms, 96 k-points, further k-points of its own for the field's response, spin-polarised): 3.1 h on 32 vCPUs (AMD EPYC).", "Together these used 156 vCPU-hours."]}}